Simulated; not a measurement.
{"formula": "Hf2AlC", "space_group": "P6_3/mmc", "property": "relaxed structure and formation energy", "method": {"name": "r²SCAN", "program": "dft", "known_error": "On alloys and other crystals with few anions or none in our tests, it missed measured formation enthalpies by 0.05 eV per atom and volumes by 1.5% on average. Its competing phases and elements may have used any of our builds. Put on one zero, their energies agreed within 0.13 meV per atom in nine of ten, but about one magnetic run in fifty ended in another state."}, "notes": ["A learned potential took the relaxation's first steps, and DFT finished it. No distortion of lower symmetry was looked for, except any that an order of spins or orbitals brings, so the crystal may be unstable against one.", "The values with spin–orbit coupling rest on a further run, with no atom moved. All the others leave it out.", "The hull is built from a list of measured and predicted phases of these elements, in the same method. Most of those were relaxed by a learned potential and then loosely by DFT, which in a few left the potential's cell as it was.", "In our tests the cohesive energies of 22 transition metals missed by 0.4 eV per atom on average, and a compound carries its elements' errors in proportion.", "The states at the Fermi level are averaged over about 0.1 eV.", "The formation energy is relative to hcp Hf, fcc Al and graphite.", "Our list of phases has no other structure of this formula, so none was compared."], "structure": {"cell": {"a": 3.264, "c": 14.344}, "sites": [["Hf", "4f", "1/3", "2/3", 0.587], ["Al", "2c", "1/3", "2/3", 0.25], ["C", "2a", 0, 0, 0]], "relaxed_in": "r²SCAN", "before_relaxation": {"source": "a calculated one from the Open Quantum Materials Database", "space_group": "P6_3/mmc", "cell": {"a": 3.273, "c": 14.386}, "sites": [["Hf", "4f", "1/3", "2/3", 0.5868], ["Al", "2c", "1/3", "2/3", 0.25], ["C", "2a", 0, 0, 0]]}}, "values": {"formation_energy_eV_per_atom": -0.77, "energy_above_hull_meV_per_atom": 24, "cohesive_energy_eV_per_atom": 6.75, "band_gap_eV": 0.0, "states_at_fermi_level_per_eV_per_atom": 0.27, "unenhanced_sommerfeld_coefficient_mJ_per_K2_per_mol_of_atoms": 0.63, "density_g_per_cm3": 9.94, "volume_Å3_per_atom": 16.54, "magnetic_order": "none", "formation_energy_with_spin_orbit_eV_per_atom": -0.772, "band_gap_with_spin_orbit_eV": 0.0, "states_at_fermi_level_with_spin_orbit_per_eV_per_atom": 0.27, "dimensions_of_bonding": 3, "is_polar": false, "nearest_neighbours_Å": {"Hf–C": 2.26, "Hf–Al": 3.0}, "neighbours": {"Hf": "3 C at 2.26 Å, 3 Al at 3.00 Å and 9 Hf (3 at 3.13 and 6 at 3.26 Å)", "Al": "6 Hf at 3.00 Å and 6 Al at 3.26 Å [anticuboctahedron]", "C": "6 Hf at 2.26 Å [CHf₆ octahedron]"}, "lowest_mixture_of_other_formulas": [{"formula": "Hf6Al7", "space_group": "R-3m", "share_of_atoms": 0.361, "formation_energy_eV_per_atom": -0.489, "structure_is_from": "Alexandria"}, {"formula": "Hf3AlC2", "space_group": "P6_3/mmc", "share_of_atoms": 0.333, "formation_energy_eV_per_atom": -0.898, "structure_is_by_analogy": true}, {"formula": "Hf6C5", "space_group": "C2/m", "share_of_atoms": 0.306, "formation_energy_eV_per_atom": -1.04, "structure_is_from": "Alexandria"}], "energy_above_that_mixture_meV_per_atom": 24}, "measured": ["Measured: density 9.94 g/cm³ (theoretical density from lattice parameters)."], "notes_on_the_results": {"notes": ["Through its 3 C, Hf shares edges with 3 Hf, and corners with 9 Hf (Hf–C–Hf 92 to 180°). That count leaves out Al.", "The relaxed crystal is itself among the listed phases, one built by analogy.", "No lower state came from starting with parallel spins."]}, "run_times": {"relaxation_and_ground_state": ["The learned potential PET-MAD, first guess at the structure, which DFT may not use (8 atoms): 14 s on 4 vCPUs (Intel Xeon).", "r²SCAN single point, 5 runs (8 atoms): from 4 s (363 k-points, light settings) to 39 s (900 k-points) on 4 vCPUs, summing to 81 s.", "r²SCAN relaxation (8 atoms, 432 k-points, 5 steps): 8 s on 4 vCPUs (AMD EPYC 9R45).", "r²SCAN single point with band energies (8 atoms, 432 k-points, bands at 150 k-points): 18 s on 4 vCPUs (Intel Xeon Platinum 8488C).", "r²SCAN single point with density of states (8 atoms, 162 k-points, 1,296-point k-mesh for the density of states): 7 s on 4 vCPUs (Intel Xeon 6975P-C).", "r²SCAN+SOC single point with density of states (8 atoms, 162 k-points, 1,296-point k-mesh for the density of states): 25 s on 16 vCPUs (AMD EPYC).", "Together these used 15 vCPU-minutes."]}}